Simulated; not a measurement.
{"formula": "InVF6", "space_group": "R-3", "property": "relaxed structure and formation energy", "method": {"name": "r²SCAN+U (U = 1 eV on V)", "program": "dft", "known_error": "On oxides and halides with a U in our tests, it missed measured formation enthalpies by 0.03 eV per atom and volumes by 1% on average. Its competing phases and elements may have used any of our builds. Put on one zero, their energies agreed within 0.13 meV per atom in nine of ten, but about one magnetic run in fifty ended in another state."}, "notes": ["The hull is built from a list of measured and predicted phases of these elements, in the same method. Most of those were relaxed by a learned potential and then loosely by DFT, which in a few left the potential's cell as it was.", "The energies of the metals with a U, and of O₂, F₂ and Cl₂, each have a shift that is fitted to measured formation enthalpies.", "In our tests on fluorides of Cr and Co, the method favoured the metal's higher valence by about 0.2 eV per metal atom, which bears on the energy above the hull.", "The formation energy is relative to tetragonal In, V's fitted energy and F₂'s fitted energy.", "Our list of phases has no other structure of this formula, so none was compared.", "In our tests on five chlorides and bromides, the gap in r²SCAN with a U was up to 1.5 eV too narrow. We have tested no fluoride, whose gap may be several eV too narrow.", "r²SCAN+U can choose the wrong magnetic order, or give one to a crystal that really has none."], "caution": "Some of these results are doubtful; see the notes after them.", "values": {"formation_energy_eV_per_atom": -3.005, "energy_above_hull_meV_per_atom": 1, "band_gap_eV": 1.88, "gap_is_direct": false, "least_direct_gap_eV": 1.91, "density_g_per_cm3": 4.28, "volume_Å3_per_atom": 13.57, "magnetic_order": "ferromagnetic", "kind_of_order_is_decided_in_this_method": false, "net_moment_μB_per_formula_unit": 2.0, "dimensions_of_bonding": 3, "is_polar": false, "nearest_neighbours_Å": {"V–F": 1.94, "In–F": 2.08}, "neighbours": {"In": "6 F at 2.08 Å [InF₆ octahedron]", "V": "6 F at 1.94 Å [VF₆ octahedron]", "F": "1 V at 1.94 Å and 1 In at 2.08 Å (V–F–In 141°)"}, "shortest_distances_of_other_pairs_Å": {"In–V": 3.79}, "lowest_mixture_of_other_formulas": [{"formula": "InF3", "space_group": "R-3c", "share_of_atoms": 0.5, "formation_energy_eV_per_atom": -2.82, "structure_is_from": "the Materials Project"}, {"formula": "VF3", "space_group": "R-3c", "share_of_atoms": 0.5, "formation_energy_eV_per_atom": -3.192}], "energy_above_that_mixture_meV_per_atom": 1}, "structure": {"cell": {"a": 5.184, "c": 13.989}, "sites": [["In", "3a", 0, 0, 0], ["V", "3b", 0, 0, 0.5], ["F", "18f", 0.0454, 0.3475, 0.0859]], "relaxed_in": "r²SCAN+U (U = 1 eV on V)", "before_relaxation": {"source": "a calculated one from the Open Quantum Materials Database", "space_group": "R-3", "cell": {"a": 4.847, "c": 13.94}, "sites": [["In", "3a", 0, 0, 0], ["V", "3b", 0, 0, 0.5], ["F", "18f", 0.0032, 0.3526, 0.0861]]}}, "notes_on_the_results": {"notes": ["DFT reaches this structure both by itself and after a learned potential has taken the relaxation's first steps. No distortion of lower symmetry was looked for, except any that an order of spins or orbitals brings, so the crystal may be unstable against one.", "The lowest orders that were compared lie within 1 meV per magnetic atom of each other, so in this method the crystal would order only below about 10 K, if at all, unless other pairs of spins couple more strongly.", "Through its 6 F, In shares corners with 6 V. Through its 6 F, V shares corners with 6 In.", "The magnetic order is undecided, since the lowest states are too close to rank with confidence.", "Occupations of the d shells' natural orbitals, out of 1 for each spin, with U = 1 eV on V: V, majority 0.99 × 2, 0.19 × 2, 0.11 and minority 0.17 × 2, 0.09, 0.07 × 2.", "The electrons with a U may settle in several states, and this is the lowest that a search found in this cell.", "The band gap is indirect, from the zone-boundary point k = (0, 0.5, 1) to Γ. Both edges of the gap belong to the majority spin. The least direct gap within one spin lies at Γ. Here k is in the reciprocal axes of the conventional cell."]}, "run_times": {"relaxation_and_ground_state": ["The learned potential PET-OMat, first guess at the structure, which DFT may not use (8 atoms): 9 s on 4 vCPUs (AMD EPYC).", "r²SCAN+U single point, 11 runs: from 6 s (8 atoms, 4×4×4 k-mesh, light settings) to 20 s (8 atoms, 7×7×7 k-mesh, spin-polarised) on 4 vCPUs, summing to 2.0 min.", "r²SCAN+U single point, 2 runs (spin-polarised): 8 s (8 atoms, 8×8×8 k-mesh) and 24 s (16 atoms, 256 k-points) on 16 vCPUs (AMD EPYC).", "r²SCAN+U search for the lowest filling of the orbitals, 3 runs (8 atoms, 3×3×3 k-mesh, spin-polarised, light settings): 7 to 22 s each on 4 vCPUs, summing to 46 s.", "r²SCAN+U relaxation, 3 runs (8 atoms, spin-polarised): from 12 s (4×4×4 k-mesh, 2 steps) to 21 s (98 k-points, 8 steps) on 4 vCPUs (AMD EPYC), summing to 48 s.", "r²SCAN+U single point with band energies, 2 runs (8 atoms, 8×8×8 k-mesh, spin-polarised): 7 s (bands at 18 k-points) and 11 s (bands at 90 k-points) on 16 vCPUs (AMD EPYC).", "Together these used 28 vCPU-minutes."]}}